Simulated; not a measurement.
{"material": "amorphous Al₀.₆Si₀.₄O₁.₂₄N₀.₃₁ on GaN", "family": "amorphous insulators on GaN and silicon carbide", "design": {"channel": "GaN", "host": "Al", "guest": "Si", "share": 0.4, "nitrogen": 0.2}, "what": "one periodic stack of amorphous Al₀.₆Si₀.₄O₁.₂₄N₀.₃₁ and GaN(0001), with two interfaces", "formula": "Al32Ga120H18N138O72Si21", "method": "Quenched from the melt with the learned potential PET-MAD, and partly relaxed in r²SCAN with the channel's inner planes held. The barriers use this stack's line-up, HSE06 edges for the channel, and dielectric-dependent PBE0 edges for the vibrating glass. The channel is two mirrored halves, whose backs are capped with hydrogen and face each other across a gap.", "check_against_measurements": {"summary": "Barriers for holes were compared with 18 photoemission values from three groups, mostly of simple oxides on GaN. A change of insulator within one group's values was 0.63 eV off, against 1.03 eV for predicting no change, but among the metal oxides alone it was hardly better than predicting no change. Barriers for electrons failed the same check (1.6 eV off, no better than no change), and oxynitrides, the interface's own dipole and the other properties are unchecked.", "properties": {"barrier for holes": {"bar": "missed, with an error in a change of 0.63 eV, where 0.5 was allowed and predicting no change gives 1.03", "least_change_taken_as_resolved": "0.65 eV"}}, "failed": {"barrier for electrons": "an error in a change of 1.63 eV, against a bar of 0.50 and 1.60 for predicting no change"}}, "known_limit": "Against 12 measured cases on GaN and SiC, ten of this method's conduction edges were within about 0.8 eV, as often high as low. MgO's was about 3 eV too low, and that of an oxide of Al and Ti 1.5 eV too high. So a change in the barrier for electrons between insulators was no better than predicting none.", "caveats": ["By our own rule, a cell is partly crystallised if its cations' strongest Bragg peak is over half a perfect crystal's. Glassy ones have 0.15 to 0.4 of it, and some lie between.", "The hybrid's gaps of these glasses can miss those of real films by about 2 eV either way. Silica's is 9.9 eV against a measured 8.9 (Afanas'ev and Stesmans, 2000), and MgO's barriers on GaN are 2.3 eV for holes and 0.1 for electrons, against a measured 1.2 and 2.8 (Supardan and colleagues, 2019)."], "against_photoemission": "This very pair wasn't compared. In the check's Al₂O₃ on GaN, the insulator's conduction edge over the channel's valence edge is 0.13 eV above the median of 3 series of measurements (whose values span 0.8 eV), and the barrier for holes is within 0.1 eV of the median of 2 series of measurements (whose values span 0.8 eV). In the check's Al₀.₆₄Ti₀.₃₆O₁.₆₈ on GaN, the insulator's conduction edge over the channel's valence edge is 1.55 eV above one group's measured value, and the barrier for holes is 0.66 eV above one group's measured value. Nitrogen moves the valence edge, and this design may miss by another amount.", "quench_ps": 13.8, "partly_crystallised": false, "strongest_bragg_peak_of_the_cations": 0.163, "barriers_ev": {"electrons": 2.428, "holes": 1.09}, "r2scan_gap_at_one_k_point_ev": 0.452, "largest_force_left_ev_angstrom": 0.136, "structure_from_learned_potential": {"lattice_angstrom": [[9.567, 5.524, 0.0], [-9.567, 5.524, 0.0], [0.0, 0.0, 47.843]], "sites_fractional": [["Ga", 0.0, 0.5055, 0.5838], ["Ga", 0.1644, 0.8384, 0.5861], ["Ga", 0.9945, 0.9979, 0.5837], ["Ga", 0.1648, 0.334, 0.5825], ["Ga", 0.3272, 0.6682, 0.5878], ["Ga", 0.3296, 0.1646, 0.5856], ["Ga", 0.4942, 0.5031, 0.5875], ["Ga", 0.6622, 0.8369, 0.5902], ["Ga", 0.5021, 0.0165, 0.5876], ["Ga", 0.6686, 0.3331, 0.5856], ["Ga", 0.8292, 0.6688, 0.5854], ["Ga", 0.8285, 0.1551, 0.5882], ["N", 0.1657, 0.6723, 0.5727], ["N", 0.3316, 0.0015, 0.5723], ["N", 0.1632, 0.1644, 0.5713], ["N", 0.3319, 0.504, 0.5721], ["N", 0.498, 0.8411, 0.5762], ["N", 0.4988, 0.3362, 0.5751], ["N", 0.6603, 0.6689, 0.5744], ["N", 0.8275, 0.9921, 0.5718], ["N", 0.6731, 0.1704, 0.5725], ["N", 0.8318, 0.5022, 0.5721], ["N", 0.9965, 0.8317, 0.5721], ["N", 0.9928, 0.332, 0.5741], ["Ga", 0.1676, 0.6681, 0.5319], ["Ga", 0.3335, 1.0, 0.5319], ["Ga", 0.1663, 0.1656, 0.5312], ["Ga", 0.3341, 0.5014, 0.5318], ["Ga", 0.5006, 0.835, 0.5337], ["Ga", 0.4998, 0.3341, 0.5327], ["Ga", 0.6656, 0.6677, 0.533], ["Ga", 0.8319, 0.9984, 0.5318], ["Ga", 0.6679, 0.1667, 0.5321], ["Ga", 0.833, 0.5003, 0.5316], ["Ga", 0.9998, 0.8329, 0.5317], ["Ga", 0.9975, 0.3321, 0.5322], ["N", 0.0, 0.5, 0.5188], ["N", 0.1667, 0.8333, 0.5188], ["N", 0.0, 0.0, 0.5188], ["N", 0.1667, 0.3333, 0.5188], ["N", 0.3333, 0.6667, 0.5188], ["N", 0.3333, 0.1667, 0.5188], ["N", 0.5, 0.5, 0.5188], ["N", 0.6667, 0.8333, 0.5188], ["N", 0.5, 0.0, 0.5188], ["N", 0.6667, 0.3333, 0.5188], ["N", 0.8333, 0.6667, 0.5188], ["N", 0.8333, 0.1667, 0.5188], ["Ga", 0.0, 0.5, 0.4779], ["Ga", 0.1667, 0.8333, 0.4779], ["Ga", 0.0, 0.0, 0.4779], ["Ga", 0.1667, 0.3333, 0.4779], ["Ga", 0.3333, 0.6667, 0.4779], ["Ga", 0.3333, 0.1667, 0.4779], ["Ga", 0.5, 0.5, 0.4779], ["Ga", 0.6667, 0.8333, 0.4779], ["Ga", 0.5, 0.0, 0.4779], ["Ga", 0.6667, 0.3333, 0.4779], ["Ga", 0.8333, 0.6667, 0.4779], ["Ga", 0.8333, 0.1667, 0.4779], ["N", 0.1667, 0.6667, 0.4645], ["N", 0.3333, 1.0, 0.4645], ["N", 0.1667, 0.1667, 0.4645], ["N", 0.3333, 0.5, 0.4645], ["N", 0.5, 0.8333, 0.4645], ["N", 0.5, 0.3333, 0.4645], ["N", 0.6667, 0.6667, 0.4645], ["N", 0.8333, 1.0, 0.4645], ["N", 0.6667, 0.1667, 0.4645], ["N", 0.8333, 0.5, 0.4645], ["N", 0.0, 0.8333, 0.4645], ["N", 1.0, 0.3333, 0.4645], ["Ga", 0.1667, 0.6667, 0.4236], ["Ga", 0.3333, 1.0, 0.4236], ["Ga", 0.1667, 0.1667, 0.4236], ["Ga", 0.3333, 0.5, 0.4236], ["Ga", 0.5, 0.8333, 0.4236], ["Ga", 0.5, 0.3333, 0.4236], ["Ga", 0.6667, 0.6667, 0.4236], ["Ga", 0.8333, 1.0, 0.4236], ["Ga", 0.6667, 0.1667, 0.4236], ["Ga", 0.8333, 0.5, 0.4236], ["Ga", 0.0, 0.8333, 0.4236], ["Ga", 1.0, 0.3333, 0.4236], ["N", 0.0, 0.5, 0.4102], ["N", 0.1667, 0.8333, 0.4102], ["N", 0.0, 0.0, 0.4102], ["N", 0.1667, 0.3333, 0.4102], ["N", 0.3333, 0.6667, 0.4102], ["N", 0.3333, 0.1667, 0.4102], ["N", 0.5, 0.5, 0.4102], ["N", 0.6667, 0.8333, 0.4102], ["N", 0.5, 0.0, 0.4102], ["N", 0.6667, 0.3333, 0.4102], ["N", 0.8333, 0.6667, 0.4102], ["N", 0.8333, 0.1667, 0.4102], ["Ga", 0.0, 0.5, 0.3693], ["Ga", 0.1667, 0.8333, 0.3693], ["Ga", 0.0, 0.0, 0.3693], ["Ga", 0.1667, 0.3333, 0.3693], ["Ga", 0.3333, 0.6667, 0.3693], ["Ga", 0.3333, 0.1667, 0.3693], ["Ga", 0.5, 0.5, 0.3693], ["Ga", 0.6667, 0.8333, 0.3693], ["Ga", 0.5, 0.0, 0.3693], ["Ga", 0.6667, 0.3333, 0.3693], ["Ga", 0.8333, 0.6667, 0.3693], ["Ga", 0.8333, 0.1667, 0.3693], ["N", 0.1667, 0.6667, 0.3559], ["N", 0.3333, 1.0, 0.3559], ["N", 0.1667, 0.1667, 0.3559], ["N", 0.3333, 0.5, 0.3559], ["N", 0.5, 0.8333, 0.3559], ["N", 0.5, 0.3333, 0.3559], ["N", 0.6667, 0.6667, 0.3559], ["N", 0.8333, 1.0, 0.3559], ["N", 0.6667, 0.1667, 0.3559], ["N", 0.8333, 0.5, 0.3559], ["N", 0.0, 0.8333, 0.3559], ["N", 1.0, 0.3333, 0.3559], ["H", 0.3333, 1.0, 0.3346], ["H", 0.1667, 0.1667, 0.3346], ["H", 0.3333, 0.5, 0.3346], ["H", 0.5, 0.8333, 0.3346], ["H", 0.6667, 0.6667, 0.3346], ["H", 0.6667, 0.1667, 0.3346], ["H", 0.8333, 0.5, 0.3346], ["H", 0.0, 0.8333, 0.3346], ["H", 1.0, 0.3333, 0.3346], ["Ga", 0.0007, 0.4924, 0.9992], ["Ga", 0.1707, 0.8271, 0.0009], ["Ga", 0.0119, 0.0006, 0.9987], ["Ga", 0.1711, 0.3346, 0.0006], ["Ga", 0.3361, 0.6693, 0.9995], ["Ga", 0.3399, 0.1673, 0.0014], ["Ga", 0.5033, 0.4977, 0.0018], ["Ga", 0.6621, 0.8252, 0.9971], ["Ga", 0.5069, 0.0025, 0.0019], ["Ga", 0.6716, 0.3343, 0.0012], ["Ga", 0.8366, 0.6625, 0.0008], ["Ga", 0.8376, 0.1656, 0.9985], ["N", 0.1663, 0.6598, 0.0138], ["N", 0.3341, 0.9973, 0.0135], ["N", 0.1714, 0.1666, 0.0132], ["N", 0.3383, 0.5023, 0.0136], ["N", 0.504, 0.8317, 0.0143], ["N", 0.5044, 0.3328, 0.0145], ["N", 0.6709, 0.666, 0.0127], ["N", 0.8362, 0.9937, 0.0097], ["N", 0.6753, 0.171, 0.014], ["N", 0.8385, 0.4987, 0.014], ["N", 0.0037, 0.8318, 0.0132], ["N", 0.0029, 0.3301, 0.0139], ["Ga", 0.1665, 0.6651, 0.0543], ["Ga", 0.3333, 0.9993, 0.0545], ["Ga", 0.1668, 0.1667, 0.0543], ["Ga", 0.3337, 0.5008, 0.0543], ["Ga", 0.5006, 0.8324, 0.0543], ["Ga", 0.5008, 0.3335, 0.055], ["Ga", 0.6675, 0.6676, 0.054], ["Ga", 0.8332, 0.9988, 0.0528], ["Ga", 0.6686, 0.1677, 0.0545], ["Ga", 0.8346, 0.4999, 0.0545], ["Ga", 0.0006, 0.8334, 0.0541], ["Ga", 0.0001, 0.3331, 0.0542], ["N", 0.0, 0.5, 0.0677], ["N", 0.1667, 0.8333, 0.0677], ["N", 0.0, 0.0, 0.0677], ["N", 0.1667, 0.3333, 0.0677], ["N", 0.3333, 0.6667, 0.0677], ["N", 0.3333, 0.1667, 0.0677], ["N", 0.5, 0.5, 0.0677], ["N", 0.6667, 0.8333, 0.0677], ["N", 0.5, 0.0, 0.0677], ["N", 0.6667, 0.3333, 0.0677], ["N", 0.8333, 0.6667, 0.0677], ["N", 0.8333, 0.1667, 0.0677], ["Ga", 0.0, 0.5, 0.1086], ["Ga", 0.1667, 0.8333, 0.1086], ["Ga", 0.0, 0.0, 0.1086], ["Ga", 0.1667, 0.3333, 0.1086], ["Ga", 0.3333, 0.6667, 0.1086], ["Ga", 0.3333, 0.1667, 0.1086], ["Ga", 0.5, 0.5, 0.1086], ["Ga", 0.6667, 0.8333, 0.1086], ["Ga", 0.5, 0.0, 0.1086], ["Ga", 0.6667, 0.3333, 0.1086], ["Ga", 0.8333, 0.6667, 0.1086], ["Ga", 0.8333, 0.1667, 0.1086], ["N", 0.1667, 0.6667, 0.122], ["N", 0.3333, 1.0, 0.122], ["N", 0.1667, 0.1667, 0.122], ["N", 0.3333, 0.5, 0.122], ["N", 0.5, 0.8333, 0.122], ["N", 0.5, 0.3333, 0.122], ["N", 0.6667, 0.6667, 0.122], ["N", 0.8333, 1.0, 0.122], ["N", 0.6667, 0.1667, 0.122], ["N", 0.8333, 0.5, 0.122], ["N", 0.0, 0.8333, 0.122], ["N", 1.0, 0.3333, 0.122], ["Ga", 0.1667, 0.6667, 0.1629], ["Ga", 0.3333, 1.0, 0.1629], ["Ga", 0.1667, 0.1667, 0.1629], ["Ga", 0.3333, 0.5, 0.1629], ["Ga", 0.5, 0.8333, 0.1629], ["Ga", 0.5, 0.3333, 0.1629], ["Ga", 0.6667, 0.6667, 0.1629], ["Ga", 0.8333, 1.0, 0.1629], ["Ga", 0.6667, 0.1667, 0.1629], ["Ga", 0.8333, 0.5, 0.1629], ["Ga", 0.0, 0.8333, 0.1629], ["Ga", 1.0, 0.3333, 0.1629], ["N", 0.0, 0.5, 0.1762], ["N", 0.1667, 0.8333, 0.1762], ["N", 0.0, 0.0, 0.1762], ["N", 0.1667, 0.3333, 0.1762], ["N", 0.3333, 0.6667, 0.1762], ["N", 0.3333, 0.1667, 0.1762], ["N", 0.5, 0.5, 0.1762], ["N", 0.6667, 0.8333, 0.1762], ["N", 0.5, 0.0, 0.1762], ["N", 0.6667, 0.3333, 0.1762], ["N", 0.8333, 0.6667, 0.1762], ["N", 0.8333, 0.1667, 0.1762], ["Ga", 0.0, 0.5, 0.2171], ["Ga", 0.1667, 0.8333, 0.2171], ["Ga", 0.0, 0.0, 0.2171], ["Ga", 0.1667, 0.3333, 0.2171], ["Ga", 0.3333, 0.6667, 0.2171], ["Ga", 0.3333, 0.1667, 0.2171], ["Ga", 0.5, 0.5, 0.2171], ["Ga", 0.6667, 0.8333, 0.2171], ["Ga", 0.5, 0.0, 0.2171], ["Ga", 0.6667, 0.3333, 0.2171], ["Ga", 0.8333, 0.6667, 0.2171], ["Ga", 0.8333, 0.1667, 0.2171], ["N", 0.1667, 0.6667, 0.2305], ["N", 0.3333, 1.0, 0.2305], ["N", 0.1667, 0.1667, 0.2305], ["N", 0.3333, 0.5, 0.2305], ["N", 0.5, 0.8333, 0.2305], ["N", 0.5, 0.3333, 0.2305], ["N", 0.6667, 0.6667, 0.2305], ["N", 0.8333, 1.0, 0.2305], ["N", 0.6667, 0.1667, 0.2305], ["N", 0.8333, 0.5, 0.2305], ["N", 0.0, 0.8333, 0.2305], ["N", 1.0, 0.3333, 0.2305], ["H", 0.3333, 1.0, 0.2518], ["H", 0.1667, 0.1667, 0.2518], ["H", 0.3333, 0.5, 0.2518], ["H", 0.5, 0.8333, 0.2518], ["H", 0.6667, 0.6667, 0.2518], ["H", 0.6667, 0.1667, 0.2518], ["H", 0.8333, 0.5, 0.2518], ["H", 0.0, 0.8333, 0.2518], ["H", 1.0, 0.3333, 0.2518], ["Al", 0.2309, 0.0869, 0.9392], ["N", 0.5476, 0.8729, 0.8603], ["O", 0.1776, 0.3442, 0.9631], ["O", 0.8845, 0.2393, 0.7022], ["Si", 0.8638, 0.539, 0.7042], ["Al", 0.3785, 0.3254, 0.6439], ["N", 0.488, 0.8983, 0.912], ["O", 0.7202, 0.7822, 0.8375], ["Al", 0.4213, 0.9022, 0.8424], ["N", 0.834, 0.5576, 0.9079], ["Al", 0.7928, 0.1789, 0.7803], ["O", 0.5404, 0.3419, 0.9106], ["Al", 0.0095, 0.8109, 0.949], ["O", 0.3368, 0.1935, 0.8691], ["O", 0.0788, 0.4316, 0.6571], ["O", 0.3136, 0.9224, 0.8688], ["O", 0.1436, 0.6688, 0.7773], ["O", 0.4031, 0.9367, 0.7664], ["O", 0.9107, 0.9161, 0.7403], ["O", 0.0383, 0.8307, 0.9134], ["Al", 0.5726, 0.0297, 0.748], ["Si", 0.2029, 0.343, 0.9299], ["Al", 0.7277, 0.8527, 0.7588], ["Al", 0.829, 0.4923, 0.9436], ["Si", 0.8339, 0.8118, 0.7114], ["O", 0.7923, 0.071, 0.6222], ["O", 0.8628, 0.5304, 0.6699], ["N", 0.0499, 0.3284, 0.9149], ["O", 0.2189, 0.2128, 0.9207], ["O", 0.0459, 0.8302, 0.7737], ["O", 0.8082, 0.3207, 0.9214], ["O", 0.5342, 0.0121, 0.9654], ["O", 0.1852, 0.4376, 0.7137], ["N", 0.6271, 0.1883, 0.7713], ["O", 0.014, 0.5642, 0.6246], ["Si", 0.144, 0.0037, 0.6358], ["O", 0.8239, 0.5285, 0.7635], ["O", 0.5974, 0.1513, 0.8825], ["Al", 0.6612, 0.5083, 0.8903], ["N", 0.0019, 0.7048, 0.8613], ["Si", 0.2465, 0.3317, 0.7047], ["N", 0.4209, 0.5836, 0.83], ["O", 0.1886, 0.6795, 0.6737], ["N", 0.938, 0.356, 0.8656], ["O", 0.8646, 0.9038, 0.7894], ["O", 0.7045, 0.9991, 0.7642], ["Al", 0.4504, 0.5832, 0.7924], ["O", 0.9881, 0.9763, 0.6238], ["N", 0.8707, 0.9188, 0.6829], ["O", 0.4904, 0.0388, 0.8186], ["O", 0.061, 0.1443, 0.8676], ["Al", 0.4412, 0.168, 0.8923], ["O", 0.1474, 0.9986, 0.8367], ["O", 0.3994, 0.3666, 0.7135], ["N", 0.9899, 0.4823, 0.958], ["O", 0.8795, 0.693, 0.711], ["O", 0.8648, 0.2296, 0.8129], ["Si", 0.1926, 0.1447, 0.8529], ["O", 0.5955, 0.614, 0.8821], ["O", 0.1438, 0.0285, 0.6691], ["Si", 0.5922, 0.2321, 0.6443], ["N", 0.7083, 0.3786, 0.7134], ["Al", 0.1585, 0.8529, 0.8472], ["O", 0.3362, 0.4924, 0.9215], ["N", 0.1453, 0.661, 0.9067], ["O", 0.6019, 0.779, 0.9585], ["Si", 0.8546, 0.5333, 0.637], ["O", 0.9299, 0.5005, 0.8168], ["Si", 0.9949, 0.6852, 0.8964], ["Al", 0.5017, 0.8645, 0.9484], ["Al", 0.7465, 0.361, 0.7519], ["O", 0.309, 0.733, 0.7301], ["O", 0.2534, 0.7796, 0.8267], ["Al", 0.2724, 0.637, 0.6996], ["O", 0.0753, 0.9849, 0.961], ["O", 0.8278, 0.6491, 0.6235], ["O", 0.2439, 0.2782, 0.8283], ["Al", 0.77, 0.3292, 0.8845], ["Si", 0.9317, 0.3187, 0.9404], ["N", 0.6664, 0.759, 0.7245], ["Si", 0.0106, 0.9514, 0.7701], ["Si", 0.7671, 0.7608, 0.8085], ["N", 0.4327, 0.6526, 0.6823], ["O", 0.7799, 0.0727, 0.8912], ["O", 0.9954, 0.5302, 0.7164], ["O", 0.6451, 0.7993, 0.631], ["Si", 0.9645, 0.377, 0.8287], ["O", 0.1626, 0.3145, 0.6199], ["O", 0.118, 0.1713, 0.7095], ["Si", 0.1593, 0.5953, 0.645], ["Al", 0.8596, 0.573, 0.8409], ["Al", 0.4671, 0.6564, 0.6431], ["O", 0.7188, 0.4371, 0.8612], ["O", 0.8709, 0.1871, 0.9609], ["Al", 0.4453, 0.6043, 0.9474], ["Al", 0.3112, 0.8667, 0.9036], ["Al", 0.821, 0.9578, 0.6434], ["O", 0.1705, 0.8848, 0.6237], ["O", 0.3704, 0.1937, 0.9628], ["Al", 0.2757, 0.2464, 0.7904], ["N", 0.3081, 0.6475, 0.6266], ["O", 0.7293, 0.3754, 0.625], ["Al", 0.1106, 0.4821, 0.8885], ["Al", 0.7161, 0.2043, 0.6973], ["O", 0.8605, 0.6618, 0.9619], ["O", 0.6205, 0.5633, 0.6868], ["O", 0.2295, 0.4505, 0.8706], ["Si", 0.2649, 0.4422, 0.8384], ["O", 0.9962, 0.1553, 0.6609], ["Si", 0.0304, 0.0642, 0.6839], ["N", 0.5034, 0.2945, 0.6618], ["O", 0.4605, 0.4957, 0.6271], ["Al", 0.5608, 0.7072, 0.8565], ["O", 0.2749, 0.1594, 0.6242], ["O", 0.5833, 0.0614, 0.714], ["O", 0.5106, 0.1328, 0.6177], ["O", 0.3781, 0.1671, 0.7892], ["O", 0.2544, 0.3393, 0.6686], ["N", 0.1367, 0.4514, 0.8196], ["O", 0.6362, 0.7045, 0.7843], ["Al", 0.9929, 0.3728, 0.7232], ["Al", 0.9622, 0.6472, 0.7826], ["O", 0.6759, 0.1807, 0.6624], ["Si", 0.1087, 0.3097, 0.6502], ["O", 0.3247, 0.0312, 0.917], ["Al", 0.9536, 0.1976, 0.8831], ["Al", 0.1615, 0.642, 0.9464], ["O", 0.1185, 0.1122, 0.7745], ["Al", 0.5551, 0.3842, 0.6957], ["O", 0.8896, 0.314, 0.7552], ["Si", 0.4736, 0.1002, 0.7901], ["Si", 0.5577, 0.6508, 0.7005], ["Si", 0.2998, 0.7609, 0.762], ["Al", 0.2218, 0.6298, 0.8082], ["O", 0.1495, 0.7872, 0.9617], ["O", 0.3696, 0.6897, 0.7824], ["O", 0.5003, 0.4905, 0.9621], ["N", 0.3369, 0.6843, 0.9594], ["O", 0.3621, 0.4177, 0.7787], ["O", 0.8444, 0.6681, 0.8108], ["Al", 0.5125, 0.3466, 0.9477], ["O", 0.6722, 0.3774, 0.9629], ["Si", 0.611, 0.9945, 0.8871]]}, "structure_after_r2scan": {"lattice_angstrom": [[9.567, 5.524, 0.0], [-9.567, 5.524, 0.0], [0.0, 0.0, 47.843]], "sites_fractional": [["Ga", 0.0007, 0.5048, 0.5841], ["Ga", 0.1656, 0.8368, 0.5862], ["Ga", 0.9961, 0.9969, 0.584], ["Ga", 0.1665, 0.3331, 0.583], ["Ga", 0.3283, 0.6669, 0.5879], ["Ga", 0.3309, 0.1633, 0.5858], ["Ga", 0.4957, 0.5022, 0.5876], ["Ga", 0.6644, 0.837, 0.5907], ["Ga", 0.5039, 0.0163, 0.5877], ["Ga", 0.6693, 0.3316, 0.5859], ["Ga", 0.8308, 0.6684, 0.5856], ["Ga", 0.8301, 0.1537, 0.5883], ["N", 0.1666, 0.6711, 0.5727], ["N", 0.3332, 0.0009, 0.5724], ["N", 0.1645, 0.1637, 0.5714], ["N", 0.333, 0.5029, 0.5722], ["N", 0.4996, 0.8407, 0.5763], ["N", 0.4999, 0.3351, 0.575], ["N", 0.6619, 0.6684, 0.5746], ["N", 0.8294, 0.9912, 0.5718], ["N", 0.6752, 0.17, 0.5725], ["N", 0.8327, 0.5013, 0.5722], ["N", 0.9982, 0.8313, 0.572], ["N", 0.9948, 0.3317, 0.5744], ["Ga", 0.1678, 0.6681, 0.532], ["Ga", 0.3336, 0.9999, 0.532], ["Ga", 0.1663, 0.1656, 0.5313], ["Ga", 0.3342, 0.5013, 0.5319], ["Ga", 0.5009, 0.8351, 0.5338], ["Ga", 0.4999, 0.3341, 0.5328], ["Ga", 0.6658, 0.6678, 0.5331], ["Ga", 0.8322, 0.9983, 0.5319], ["Ga", 0.6682, 0.1668, 0.5322], ["Ga", 0.8331, 0.5004, 0.5317], ["Ga", 0.9999, 0.8329, 0.5318], ["Ga", 0.9978, 0.332, 0.5325], ["N", 0.0, 0.5, 0.5188], ["N", 0.1667, 0.8333, 0.5188], ["N", 0.0, 0.0, 0.5188], ["N", 0.1667, 0.3333, 0.5188], ["N", 0.3333, 0.6667, 0.5188], ["N", 0.3333, 0.1667, 0.5188], ["N", 0.5, 0.5, 0.5188], ["N", 0.6667, 0.8333, 0.5188], ["N", 0.5, 0.0, 0.5188], ["N", 0.6667, 0.3333, 0.5188], ["N", 0.8333, 0.6667, 0.5188], ["N", 0.8333, 0.1667, 0.5188], ["Ga", 0.0, 0.5, 0.4779], ["Ga", 0.1667, 0.8333, 0.4779], ["Ga", 0.0, 0.0, 0.4779], ["Ga", 0.1667, 0.3333, 0.4779], ["Ga", 0.3333, 0.6667, 0.4779], ["Ga", 0.3333, 0.1667, 0.4779], ["Ga", 0.5, 0.5, 0.4779], ["Ga", 0.6667, 0.8333, 0.4779], ["Ga", 0.5, 0.0, 0.4779], ["Ga", 0.6667, 0.3333, 0.4779], ["Ga", 0.8333, 0.6667, 0.4779], ["Ga", 0.8333, 0.1667, 0.4779], ["N", 0.1667, 0.6667, 0.4645], ["N", 0.3333, 1.0, 0.4645], ["N", 0.1667, 0.1667, 0.4645], ["N", 0.3333, 0.5, 0.4645], ["N", 0.5, 0.8333, 0.4645], ["N", 0.5, 0.3333, 0.4645], ["N", 0.6667, 0.6667, 0.4645], ["N", 0.8333, 1.0, 0.4645], ["N", 0.6667, 0.1667, 0.4645], ["N", 0.8333, 0.5, 0.4645], ["N", 0.0, 0.8333, 0.4645], ["N", 1.0, 0.3333, 0.4645], ["Ga", 0.1667, 0.6667, 0.4236], ["Ga", 0.3333, 1.0, 0.4236], ["Ga", 0.1667, 0.1667, 0.4236], ["Ga", 0.3333, 0.5, 0.4236], ["Ga", 0.5, 0.8333, 0.4236], ["Ga", 0.5, 0.3333, 0.4236], ["Ga", 0.6667, 0.6667, 0.4236], ["Ga", 0.8333, 1.0, 0.4236], ["Ga", 0.6667, 0.1667, 0.4236], ["Ga", 0.8333, 0.5, 0.4236], ["Ga", 0.0, 0.8333, 0.4236], ["Ga", 1.0, 0.3333, 0.4236], ["N", 0.0, 0.5, 0.4102], ["N", 0.1667, 0.8333, 0.4102], ["N", 0.0, 0.0, 0.4102], ["N", 0.1667, 0.3333, 0.4102], ["N", 0.3333, 0.6667, 0.4102], ["N", 0.3333, 0.1667, 0.4102], ["N", 0.5, 0.5, 0.4102], ["N", 0.6667, 0.8333, 0.4102], ["N", 0.5, 0.0, 0.4102], ["N", 0.6667, 0.3333, 0.4102], ["N", 0.8333, 0.6667, 0.4102], ["N", 0.8333, 0.1667, 0.4102], ["Ga", 0.0, 0.5, 0.3693], ["Ga", 0.1667, 0.8333, 0.3693], ["Ga", 0.0, 0.0, 0.3693], ["Ga", 0.1667, 0.3333, 0.3693], ["Ga", 0.3333, 0.6667, 0.3693], ["Ga", 0.3333, 0.1667, 0.3693], ["Ga", 0.5, 0.5, 0.3693], ["Ga", 0.6667, 0.8333, 0.3693], ["Ga", 0.5, 0.0, 0.3693], ["Ga", 0.6667, 0.3333, 0.3693], ["Ga", 0.8333, 0.6667, 0.3693], ["Ga", 0.8333, 0.1667, 0.3693], ["N", 0.1667, 0.6667, 0.3559], ["N", 0.3333, 1.0, 0.3559], ["N", 0.1667, 0.1667, 0.3559], ["N", 0.3333, 0.5, 0.3559], ["N", 0.5, 0.8333, 0.3559], ["N", 0.5, 0.3333, 0.3559], ["N", 0.6667, 0.6667, 0.3559], ["N", 0.8333, 1.0, 0.3559], ["N", 0.6667, 0.1667, 0.3559], ["N", 0.8333, 0.5, 0.3559], ["N", 0.0, 0.8333, 0.3559], ["N", 1.0, 0.3333, 0.3559], ["H", 0.3333, 1.0, 0.3346], ["H", 0.1667, 0.1667, 0.3346], ["H", 0.3333, 0.5, 0.3346], ["H", 0.5, 0.8333, 0.3346], ["H", 0.6667, 0.6667, 0.3346], ["H", 0.6667, 0.1667, 0.3346], ["H", 0.8333, 0.5, 0.3346], ["H", 0.0, 0.8333, 0.3346], ["H", 1.0, 0.3333, 0.3346], ["Ga", 0.9964, 0.4931, 0.9987], ["Ga", 0.1673, 0.8279, 0.0008], ["Ga", 0.0092, 0.0017, 0.999], ["Ga", 0.1677, 0.335, 0.0005], ["Ga", 0.3323, 0.6701, 0.9993], ["Ga", 0.3363, 0.1677, 0.001], ["Ga", 0.5007, 0.499, 0.0016], ["Ga", 0.6579, 0.8257, 0.9968], ["Ga", 0.5036, 0.0032, 0.0021], ["Ga", 0.6685, 0.3357, 0.0009], ["Ga", 0.8347, 0.6654, 0.0017], ["Ga", 0.8343, 0.1678, 0.9978], ["N", 0.1628, 0.6604, 0.0137], ["N", 0.3309, 0.9983, 0.0134], ["N", 0.169, 0.168, 0.0133], ["N", 0.3352, 0.5027, 0.0134], ["N", 0.5009, 0.8322, 0.0143], ["N", 0.5014, 0.3334, 0.0143], ["N", 0.6678, 0.6673, 0.0129], ["N", 0.8333, 0.9956, 0.0093], ["N", 0.6725, 0.1723, 0.0138], ["N", 0.8353, 0.4996, 0.0141], ["N", 0.0024, 0.834, 0.0138], ["N", 0.9996, 0.3311, 0.0136], ["Ga", 0.166, 0.6651, 0.0541], ["Ga", 0.3328, 0.9995, 0.0543], ["Ga", 0.1667, 0.1669, 0.0542], ["Ga", 0.3332, 0.5009, 0.054], ["Ga", 0.5001, 0.8324, 0.0543], ["Ga", 0.5005, 0.3334, 0.0548], ["Ga", 0.6669, 0.6677, 0.054], ["Ga", 0.8327, 0.9991, 0.0525], ["Ga", 0.6684, 0.168, 0.0542], ["Ga", 0.8342, 0.4997, 0.0544], ["Ga", 0.0007, 0.8338, 0.0543], ["Ga", 0.9996, 0.3333, 0.0539], ["N", 0.0, 0.5, 0.0677], ["N", 0.1667, 0.8333, 0.0677], ["N", 0.0, 0.0, 0.0677], ["N", 0.1667, 0.3333, 0.0677], ["N", 0.3333, 0.6667, 0.0677], ["N", 0.3333, 0.1667, 0.0677], ["N", 0.5, 0.5, 0.0677], ["N", 0.6667, 0.8333, 0.0677], ["N", 0.5, 0.0, 0.0677], ["N", 0.6667, 0.3333, 0.0677], ["N", 0.8333, 0.6667, 0.0677], ["N", 0.8333, 0.1667, 0.0677], ["Ga", 0.0, 0.5, 0.1086], ["Ga", 0.1667, 0.8333, 0.1086], ["Ga", 0.0, 0.0, 0.1086], ["Ga", 0.1667, 0.3333, 0.1086], ["Ga", 0.3333, 0.6667, 0.1086], ["Ga", 0.3333, 0.1667, 0.1086], ["Ga", 0.5, 0.5, 0.1086], ["Ga", 0.6667, 0.8333, 0.1086], ["Ga", 0.5, 0.0, 0.1086], ["Ga", 0.6667, 0.3333, 0.1086], ["Ga", 0.8333, 0.6667, 0.1086], ["Ga", 0.8333, 0.1667, 0.1086], ["N", 0.1667, 0.6667, 0.122], ["N", 0.3333, 1.0, 0.122], ["N", 0.1667, 0.1667, 0.122], ["N", 0.3333, 0.5, 0.122], ["N", 0.5, 0.8333, 0.122], ["N", 0.5, 0.3333, 0.122], ["N", 0.6667, 0.6667, 0.122], ["N", 0.8333, 1.0, 0.122], ["N", 0.6667, 0.1667, 0.122], ["N", 0.8333, 0.5, 0.122], ["N", 0.0, 0.8333, 0.122], ["N", 1.0, 0.3333, 0.122], ["Ga", 0.1667, 0.6667, 0.1629], ["Ga", 0.3333, 1.0, 0.1629], ["Ga", 0.1667, 0.1667, 0.1629], ["Ga", 0.3333, 0.5, 0.1629], ["Ga", 0.5, 0.8333, 0.1629], ["Ga", 0.5, 0.3333, 0.1629], ["Ga", 0.6667, 0.6667, 0.1629], ["Ga", 0.8333, 1.0, 0.1629], ["Ga", 0.6667, 0.1667, 0.1629], ["Ga", 0.8333, 0.5, 0.1629], ["Ga", 0.0, 0.8333, 0.1629], ["Ga", 1.0, 0.3333, 0.1629], ["N", 0.0, 0.5, 0.1762], ["N", 0.1667, 0.8333, 0.1762], ["N", 0.0, 0.0, 0.1762], ["N", 0.1667, 0.3333, 0.1762], ["N", 0.3333, 0.6667, 0.1762], ["N", 0.3333, 0.1667, 0.1762], ["N", 0.5, 0.5, 0.1762], ["N", 0.6667, 0.8333, 0.1762], ["N", 0.5, 0.0, 0.1762], ["N", 0.6667, 0.3333, 0.1762], ["N", 0.8333, 0.6667, 0.1762], ["N", 0.8333, 0.1667, 0.1762], ["Ga", 0.0, 0.5, 0.2171], ["Ga", 0.1667, 0.8333, 0.2171], ["Ga", 0.0, 0.0, 0.2171], ["Ga", 0.1667, 0.3333, 0.2171], ["Ga", 0.3333, 0.6667, 0.2171], ["Ga", 0.3333, 0.1667, 0.2171], ["Ga", 0.5, 0.5, 0.2171], ["Ga", 0.6667, 0.8333, 0.2171], ["Ga", 0.5, 0.0, 0.2171], ["Ga", 0.6667, 0.3333, 0.2171], ["Ga", 0.8333, 0.6667, 0.2171], ["Ga", 0.8333, 0.1667, 0.2171], ["N", 0.1667, 0.6667, 0.2305], ["N", 0.3333, 1.0, 0.2305], ["N", 0.1667, 0.1667, 0.2305], ["N", 0.3333, 0.5, 0.2305], ["N", 0.5, 0.8333, 0.2305], ["N", 0.5, 0.3333, 0.2305], ["N", 0.6667, 0.6667, 0.2305], ["N", 0.8333, 1.0, 0.2305], ["N", 0.6667, 0.1667, 0.2305], ["N", 0.8333, 0.5, 0.2305], ["N", 0.0, 0.8333, 0.2305], ["N", 1.0, 0.3333, 0.2305], ["H", 0.3333, 1.0, 0.2518], ["H", 0.1667, 0.1667, 0.2518], ["H", 0.3333, 0.5, 0.2518], ["H", 0.5, 0.8333, 0.2518], ["H", 0.6667, 0.6667, 0.2518], ["H", 0.6667, 0.1667, 0.2518], ["H", 0.8333, 0.5, 0.2518], ["H", 0.0, 0.8333, 0.2518], ["H", 1.0, 0.3333, 0.2518], ["Al", 0.2221, 0.0859, 0.9385], ["N", 0.5418, 0.8764, 0.8587], ["O", 0.1593, 0.3371, 0.9631], ["O", 0.888, 0.2378, 0.7021], ["Si", 0.8663, 0.5388, 0.7046], ["Al", 0.3778, 0.3224, 0.6438], ["N", 0.4779, 0.8947, 0.9118], ["O", 0.7105, 0.7785, 0.8376], ["Al", 0.4147, 0.9061, 0.8419], ["N", 0.8274, 0.5866, 0.9102], ["Al", 0.7837, 0.1756, 0.78], ["O", 0.533, 0.346, 0.9106], ["Al", 0.0046, 0.8134, 0.9488], ["O", 0.3278, 0.1973, 0.8693], ["O", 0.0779, 0.4261, 0.6565], ["O", 0.3051, 0.9236, 0.8685], ["O", 0.1394, 0.6685, 0.7771], ["O", 0.3956, 0.9383, 0.7656], ["O", 0.9082, 0.9131, 0.741], ["O", 0.0487, 0.8459, 0.9137], ["Al", 0.566, 0.0284, 0.7471], ["Si", 0.1878, 0.3387, 0.93], ["Al", 0.7228, 0.8516, 0.7588], ["Al", 0.8218, 0.5022, 0.9433], ["Si", 0.8342, 0.8093, 0.7123], ["O", 0.796, 0.0684, 0.6223], ["O", 0.8674, 0.5332, 0.6701], ["N", 0.0377, 0.3285, 0.9145], ["O", 0.1986, 0.2057, 0.9206], ["O", 0.0397, 0.8288, 0.7761], ["O", 0.8035, 0.3362, 0.9192], ["O", 0.5218, 0.0104, 0.9656], ["O", 0.1854, 0.4338, 0.714], ["N", 0.6203, 0.1876, 0.7704], ["O", 0.0151, 0.5616, 0.6246], ["Si", 0.1452, 0.9989, 0.636], ["O", 0.823, 0.5288, 0.7631], ["O", 0.584, 0.1489, 0.8817], ["Al", 0.6569, 0.5163, 0.8912], ["N", 0.9936, 0.7111, 0.8615], ["Si", 0.2484, 0.3298, 0.705], ["N", 0.409, 0.5869, 0.8292], ["O", 0.1873, 0.6738, 0.6735], ["N", 0.9298, 0.3546, 0.8647], ["O", 0.8563, 0.9022, 0.7899], ["O", 0.6964, 0.9966, 0.7639], ["Al", 0.4431, 0.5838, 0.7919], ["O", 0.9897, 0.9727, 0.6239], ["N", 0.8726, 0.9159, 0.6835], ["O", 0.48, 0.0428, 0.818], ["O", 0.0517, 0.1458, 0.8669], ["Al", 0.434, 0.1727, 0.8921], ["O", 0.1418, 0.0023, 0.8361], ["O", 0.4028, 0.3676, 0.7133], ["N", 0.9802, 0.4847, 0.9577], ["O", 0.8821, 0.6924, 0.7116], ["O", 0.8548, 0.2313, 0.8124], ["Si", 0.1847, 0.1473, 0.8526], ["O", 0.5826, 0.6139, 0.8818], ["O", 0.1448, 0.0227, 0.6693], ["Si", 0.5957, 0.2347, 0.6444], ["N", 0.7106, 0.3785, 0.7129], ["Al", 0.1517, 0.8555, 0.8467], ["O", 0.324, 0.4864, 0.9222], ["N", 0.1346, 0.6615, 0.9064], ["O", 0.5923, 0.7788, 0.9588], ["Si", 0.858, 0.5354, 0.6374], ["O", 0.9243, 0.505, 0.8169], ["Si", 0.9886, 0.6956, 0.8966], ["Al", 0.4927, 0.8653, 0.948], ["Al", 0.7435, 0.3611, 0.7519], ["O", 0.3068, 0.7326, 0.7298], ["O", 0.2467, 0.782, 0.8264], ["Al", 0.2712, 0.6339, 0.6998], ["O", 0.0701, 0.9859, 0.9616], ["O", 0.8341, 0.6526, 0.6237], ["O", 0.2374, 0.2809, 0.8281], ["Al", 0.7562, 0.3142, 0.8822], ["Si", 0.9187, 0.3234, 0.9393], ["N", 0.6653, 0.7553, 0.7246], ["Si", 0.0044, 0.9494, 0.7714], ["Si", 0.7571, 0.7574, 0.8085], ["N", 0.4307, 0.6474, 0.6824], ["O", 0.7687, 0.0779, 0.8911], ["O", 0.9974, 0.5281, 0.7165], ["O", 0.646, 0.7971, 0.6313], ["Si", 0.9573, 0.3787, 0.828], ["O", 0.1673, 0.3104, 0.6202], ["O", 0.1223, 0.1678, 0.7097], ["Si", 0.16, 0.5908, 0.6449], ["Al", 0.8531, 0.575, 0.8415], ["Al", 0.4681, 0.6537, 0.6434], ["O", 0.7176, 0.4399, 0.8631], ["O", 0.8509, 0.1922, 0.96], ["Al", 0.4367, 0.6041, 0.9469], ["Al", 0.3039, 0.8706, 0.9035], ["Al", 0.8248, 0.957, 0.6442], ["O", 0.1709, 0.8793, 0.6238], ["O", 0.3616, 0.1966, 0.9624], ["Al", 0.2682, 0.2477, 0.7903], ["N", 0.3088, 0.6441, 0.6266], ["O", 0.7308, 0.3792, 0.6252], ["Al", 0.0999, 0.4836, 0.8881], ["Al", 0.7204, 0.2055, 0.6972], ["O", 0.8573, 0.6688, 0.9633], ["O", 0.6236, 0.564, 0.6861], ["O", 0.2206, 0.4539, 0.8704], ["Si", 0.2553, 0.4438, 0.8382], ["O", 0.9981, 0.1504, 0.661], ["Si", 0.0329, 0.0601, 0.6843], ["N", 0.5035, 0.293, 0.6619], ["O", 0.4611, 0.4929, 0.6271], ["Al", 0.5503, 0.7094, 0.856], ["O", 0.2761, 0.1542, 0.6244], ["O", 0.585, 0.0627, 0.7132], ["O", 0.5161, 0.136, 0.6174], ["O", 0.3715, 0.1701, 0.7875], ["O", 0.2547, 0.3354, 0.6689], ["N", 0.1286, 0.4526, 0.819], ["O", 0.629, 0.7023, 0.784], ["Al", 0.9917, 0.3698, 0.7239], ["Al", 0.9564, 0.6431, 0.784], ["O", 0.6839, 0.1875, 0.6621], ["Si", 0.1103, 0.3053, 0.6503], ["O", 0.323, 0.0377, 0.9169], ["Al", 0.9438, 0.1974, 0.8826], ["Al", 0.1537, 0.6427, 0.9459], ["O", 0.1094, 0.1117, 0.7754], ["Al", 0.5584, 0.3852, 0.6954], ["O", 0.8838, 0.3104, 0.7551], ["Si", 0.4652, 0.1007, 0.789], ["Si", 0.5589, 0.649, 0.7001], ["Si", 0.2934, 0.7609, 0.7617], ["Al", 0.2235, 0.6335, 0.8085], ["O", 0.1422, 0.7867, 0.9619], ["O", 0.368, 0.6945, 0.7819], ["O", 0.4932, 0.4916, 0.9621], ["N", 0.3284, 0.6828, 0.9593], ["O", 0.3531, 0.4182, 0.7781], ["O", 0.8317, 0.6629, 0.8109], ["Al", 0.5059, 0.3484, 0.9475], ["O", 0.6665, 0.3816, 0.9628], ["Si", 0.5985, 0.9887, 0.8866]]}, "definitions": "The barrier for holes is the channel's valence edge less the insulator's, and that for electrons is the insulator's conduction edge less the channel's. By our own rule, the glass's valence edge passes over one filled level for every 20 anions, which in oxides usually puts it 0.2 to 0.7 eV under the highest, and with nitrogen can put it further. Its conduction edge passes over up to as many empty levels that are spread over fewer than ten atoms.", "run_times": ["r²SCAN and HSE06 on the channel's crystal (4 atoms): 11 s on 16 vCPUs (Intel Xeon).", "melt, quench and vibrations of the glass with PET-MAD, 6 runs (122 atoms): 1,473 to 1,569 s each on 4 vCPUs (Intel Xeon).", "r²SCAN relaxation of the glass in the DFT code, 6 runs (122 atoms): 117 to 403 s each on 16 vCPUs (AMD EPYC, Intel Xeon).", "levels of the glass in the DFT code, once with HSE06 and twice with dielectric-dependent PBE0, 6 runs (122 atoms): 204 to 504 s each on 16 vCPUs (Intel Xeon).", "melt and quench of the insulator on the channel with PET-MAD, 10 runs (311 atoms): 795 to 2,153 s each on 16 vCPUs (AMD EPYC, Intel Xeon).", "r²SCAN relaxation of the stack in the DFT code, 10 runs (401 atoms): 369 to 894 s each on 16 vCPUs (AMD EPYC, Intel Xeon)."]}